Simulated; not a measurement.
{"formula": "Ba2YMg2Bi4", "space_group": "C2/m", "property": "optical response and colour of a metal", "method": {"name": "r²SCAN+rVV10", "program": "dft", "known_error": "In our tests on 21 metals, its reflectance near 633 nm missed the measured one by 4 percentage points in the median, but by 19 to 28 in copper, TiN and AuAl₂, and in an earlier test by 38 in VN."}, "notes": ["The spectrum is that of independent particles, without local fields or spin–orbit coupling. The free electrons' damping isn't calculated, but taken as 0.1 eV. The transitions between bands are smeared by 0.1 eV, and their lifetimes, which would smooth peaks and dips, are left out.", "A reflectance is a flat surface's at normal incidence, and the colour is that of its mirror reflection in daylight. They and ε are means over polarisations. The film is free-standing and has that mean ε, and the sunlight is AM1.5G. The sphere is far smaller than the wavelength, and a value for a range is a mean over photon energy.", "The lowest plasmon is taken as the first energy at which ε₁ rises through zero with an ε₂ under 2, or under 5 if that zero is sharp. The strongest peak of energy loss can lie far higher. Over 8 eV ε₁ often grazes zero, so the plasmon can be many eV wide, and another zero could have counted. Its energy hasn't been tested against measurement."], "caution": "Some of these results are doubtful; see the notes after them.", "structure": {"cell": {"a": 17.036, "b": 4.853, "c": 7.753, "beta": 109.43}, "sites": [["Ba", "4i", 0.1359, 0, 0.5861], ["Y", "2a", 0, 0, 0], ["Mg", "4i", 0.3295, 0, 0.0111], ["Bi", "4i", 0.2028, 0, 0.2026], ["Bi", "4i", 0.5009, 0, 0.731]], "relaxed_in": "r²SCAN+rVV10", "starting_structure": "a calculated one from the Alexandria database"}, "values": {"unscreened_plasma_energy_of_free_electrons_eV": 2.34, "least_unscreened_plasma_energy_over_polarisations_eV": 0.46, "polarisation_of_plasmon_and_onset": "in the direction in which the crystal conducts best", "lowest_plasmon_eV": 10.62, "interband_onset_eV": null, "reflectance_percent": {"450 nm": 46, "550 nm": 42, "633 nm": 41, "650 nm": 41}, "permittivity_at_633_nm": {"ε1": 16, "ε2": 12}, "interband_ε2": {"0.5 eV": 3.1, "0.75 eV": 2.4, "1 eV": 3.0, "1.25 eV": 3.8, "1.5 eV": 4.8, "2 eV": 12, "3 eV": 16, "5 eV": 7.4}, "colour_CIELAB": {"L*": 71, "a*": 1, "b*": -4, "C*": 4}, "sunlight_absorbed_by_an_opaque_piece_percent": 59, "daylight_through_a_10_nm_film_percent": 29, "width_of_hyperbolic_range_eV": 0.62, "absorption_of_a_small_sphere_in_water_um2_per_um3": {"400 to 700 nm": 9.4, "700 to 1350 nm": 4.7}, "mean_interband_ε2_from_800_to_2500_nm": 3.3}, "ground_state": {"method": "r²SCAN+rVV10", "program": "dft", "energy_above_hull_meV_per_atom": 14, "magnetic_order": "none"}, "notes_on_the_results": {"notes": ["The free electrons' plasma energy is 2.34 eV (4.0 along c, 0.6 perpendicular to the bc plane and 0.5 along b). The plasmon is given for light polarised in the direction in which the crystal conducts best. That polarisation's ε₁ first rises through zero at 1.20 eV, but with an ε₂ of 4.9 that is too damped to count as a plasmon. With such a loss a zero counts only if its width is under a fifth of its energy, and this one's width is 0.48 eV. The lowest zero that is sharp, or has little loss, is the plasmon at 10.62 eV.", "Up to 8 eV, the mean ε₂ of the transitions between bands has a local peak of 17 at 2.8 eV. For light polarised in the direction in which the crystal conducts best, the ε₂ of the transitions between bands is already over 1 at 0.3 eV, the lowest energy that is looked at, so no onset is given. A clear window, in which it stays under 1 just above the plasmon, is looked for only where the plasmon lies under 5 eV.", "At 633 nm, by axis, ε is 10 + 7.5i at 3° from c, 18 + 15i nearly perpendicular to the bc plane and 21 + 12i along b. Depending on the polarisation, the reflectance runs from 34 to 45%, a contrast of 12 points by the unrounded values.", "Between 0.5 and 5 eV, a small sphere of it in water absorbs with its most prominent peak at 1.12 eV, where its cross-section for each volume is 7.0 μm² per μm³ and ε is −1.7 + 5.5i for the polarisation that absorbs most. By 5 eV that cross-section has risen further, to 73. The sphere's plasmon needs ε₁ near −3.5 and a small ε₂.", "From 0.3 eV, the lowest energy that is looked at, to 0.92 eV the crystal is hyperbolic: ε₁ is negative for one polarisation and positive for another, and in both larger in size than ε₂. The loss matters least at 0.56 eV, where ε is −37 + 14i along c and 14 + 0.75i along b. Its upper end is set by the negative ε₁, and just beyond it ε is −6.7 + 7.0i along c.", "Its free electrons move almost only along one direction. Such a metal often opens a gap by a Peierls distortion, which needs a larger cell or less symmetry than the relaxation allows.", "The remaining notes are on the crystal's structure and ground state.", "Spin–orbit coupling takes the ground state's density of states at the Fermi level from 0.12 to 0.18 per eV per atom."]}, "run_times": {"this_property": ["r²SCAN+rVV10 single point with independent-particle optics (9 atoms, 225 k-points, 152 bands, k·p interpolation between the k-points): 59 s on 16 vCPUs (AMD EPYC)."]}}